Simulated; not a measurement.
{"formula": "HfIr2Pd", "space_group": "P4/mmm", "property": "Bader charges", "method": {"name": "r²SCAN, with Bader's analysis of the density", "program": "our DFT code", "known_error": "In our tests on over 100 crystals, our DFT code's and VASP's mean charges of an element differed by 0.01 e in the median, and by about 0.3 e at most, in perchlorates, where our DFT code's match a calculation with all the electrons."}, "notes": ["A Bader charge is not an oxidation state: in a salt it's usually smaller, and in an alloy it also counts how the atoms share the space.", "Our own script averages the atoms' charges, and gives any maximum of the density on a bond between two like atoms of a non-metal or metalloid to those atoms.", "Electrons between the atoms, as in an electride, count as an atom's unless the density has a maximum there.", "The values leave out spin–orbit coupling."], "structure": {"cell": {"a": 3.979, "c": 3.898}, "sites": [["Hf", "1a", 0, 0, 0], ["Ir", "2e", 0, 0.5, 0.5], ["Pd", "1c", 0.5, 0.5, 0]], "relaxed_in": "r²SCAN", "starting_structure": "a calculated one from the Alexandria database"}, "values": {"mean_charges_e": {"Hf": 1.88, "Ir": -0.75, "Pd": -0.39}, "mean_basin_volumes_Å3": {"Hf": 11.2, "Ir": 17.7, "Pd": 15.0}}, "ground_state": {"method": "r²SCAN", "program": "our DFT code", "energy_above_hull_meV_per_atom": 85, "magnetic_order": "none"}, "run_times": {"this_property": ["Our DFT code, r²SCAN single point with Bader charges (4 atoms, 3,528 k-points): 24 s on 4 vCPUs (AMD EPYC)."]}}